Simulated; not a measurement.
{"material": "amorphous SiO₂/largely crystalline HfO₂ with an oxide layer of 50% Dy and 50% Ta", "family": "dipole layers between amorphous silica and largely crystalline hafnia", "design": {"dopant": "Ta", "codopant": "Dy", "share": 50}, "added_cations_1e14_per_cm2": {"Dy": 3.63, "Ta": 3.63}, "method": "Learned potentials made this structure. NEP89 quenched the two films, and PET-MAD relaxed them, and then, with every mass set to 25 u, melted the middle of the stack at 5000 K, held it at 3200 K for 4.5 ps, cooled it to 1400 K in 9 ps and then to 100 K, and relaxed it. r²SCAN in our DFT code at 500 eV (PAW, Γ point, dipole correction) then relaxed it for up to 12 steps, towards 0.12 eV/Å. Atoms tagged 0 stayed where the potentials put them, and those tagged 2 moved as one body. The undoped stacks' and crystalline oxides' values were calculated beforehand in our DFT code, with the same PAW files. A threshold shift is the vacuum step of a blank, which is the same stack with a layer of HfO₂, less this stack's. The learned potential is poor for open 4f shells, so it melted Y in place of Dy, and only the DFT relaxation tells the two apart. There Dy is trivalent, with its 4f electrons held in the core, so their levels are left out of the gap.", "check_against_measurements": "This method missed its check: for six elements, differences between mean shifts were 0.32 V off, where 0.25 was allowed and predicting no change gives 0.44. That supports a large change's direction, and not its size. The other quantities are unchecked. Measured with Dy alone, in other stacks: about −0.25 V from a 1 nm cap, of which an unknown share reached the interface (Van Elshocht et al., Journal of Vacuum Science and Technology B 27, 209, 2009).", "limits": "There is no silicon channel, gate metal or fixed charge, and the layer was put at the interface by hand. The potentials have no explicit long-range electrostatics. PET-MAD's energies favour large dipoles more than r²SCAN's do, so it probably exaggerates differences between layers. The slab's free faces can set its gap. The melt's height is fixed by an assumed volume for each oxide, which the added thickness mostly repeats.", "note": "This is one small glass. Its step scatters from glass to glass by 0.6 to 1.2 V, depending on the layer, so only the mean of many is a prediction. A state's shares are as our DFT code divides it among the atoms, and another division would give other shares.", "caution": "Some of these results are doubtful; see the notes after them.", "zero_of_the_shifts": "The blank only adds HfO₂ to HfO₂, which should shift nothing, yet its vacuum step lies 0.26 ± 0.05 V from that of the stack with no layer, for an unknown cause. So the zero of these shifts is unsure by about that much, and those from the blank were mostly more negative than the measured ones. This layer's mean shift is negative from the blank and positive from the stack with no layer, so the calculation doesn't show which way it moves a threshold.", "threshold_shift_of_all_cells_V": {"mean": -0.116, "standard_error": 0.074, "cells": 128, "mean_from_the_stack_with_no_layer": 0.149}, "r2SCAN": {"vacuum_step_hafnia_less_silica_eV": -0.88, "slab_gap_eV": 3.687, "highest_filled_state_shares": {"O": 0.95, "Si": 0.02, "Hf": 0.02, "Dy": 0.01, "Ta": 0.01}, "lowest_empty_state_shares": {"O": 0.38, "Si": 0.02, "Hf": 0.06, "Dy": 0.02, "Ta": 0.53}, "threshold_shift_V": -0.036, "largest_force_left_eV_per_angstrom": 1.236, "dopants": {"Dy": {"effective_coordination_number": 5.8, "oxygen_bond_angstrom": 2.291, "share_of_its_oxygens_on_Si": 0.52, "share_of_its_oxygens_on_Hf": 0.3}, "Ta": {"effective_coordination_number": 5.15, "oxygen_bond_angstrom": 1.952, "share_of_its_oxygens_on_Si": 0.33, "share_of_its_oxygens_on_Hf": 0.52}}, "Si_O_Si_bridges": 41, "oxygens_on_one_Si": 14, "O_O_bonds": 0}, "structure_from_the_learned_potentials": {"cell_angstrom": [10.5, 10.5, 30.0], "elements": "O O O O O O O O O O Si O O Si O Si O Si Si Si O O Si O Si Si O O O O O O O O O Si Si Si Si O O O O Si Si Si Si O O O O O O Si O Si Si Si O Si Si O O O Si O O O O O O O O O Hf O O Hf O O O O Hf Hf O Hf Hf O O O O O O O Hf Hf Hf O O O Hf O O O O Hf O O O O O Hf Hf O O O O Hf O O O Hf Hf O O Hf Hf O O O Hf O Hf O O Hf Hf O Hf O Hf O O O O O Dy O Ta O O O Ta O Dy Ta O O Dy O O O O Ta O O Dy O", "tags": "111111010110011001101100110001111110100000001100101011010100010101000000212212122222111121121111122112211112221212222211212122112222211111212211111111111111111111111111", "positions_angstrom": [[3.854, 7.444, 13.206], [3.87, 4.799, 13.032], [9.738, 10.104, 11.19], [1.406, 0.599, 10.217], [9.899, 4.94, 11.31], [10.255, 6.104, 14.046], [4.453, 9.65, 7.045], [10.43, 2.122, 11.653], [8.537, 1.467, 6.596], [8.277, 7.015, 11.0], [4.541, 6.162, 12.481], [7.376, 3.233, 5.283], [0.946, 4.693, 7.285], [2.853, 3.505, 13.038], [6.007, 0.284, 10.998], [6.876, 3.673, 9.207], [5.668, 2.308, 6.808], [6.771, 0.081, 12.437], [1.303, 2.2, 10.636], [7.638, 4.477, 6.324], [7.509, 4.676, 10.27], [6.992, 2.117, 9.627], [7.037, 1.801, 6.069], [3.736, 7.984, 9.104], [4.976, 3.501, 17.083], [0.011, 10.312, 9.787], [4.227, 7.091, 6.697], [0.634, 2.072, 6.877], [2.06, 8.692, 7.179], [10.48, 0.421, 13.749], [3.304, 9.901, 14.319], [4.21, 6.136, 10.887], [8.149, 1.016, 12.673], [3.809, 2.276, 13.475], [10.111, 8.082, 15.795], [10.15, 5.696, 7.309], [0.555, 6.859, 15.197], [1.544, 3.213, 7.615], [5.978, 0.838, 9.456], [6.539, 0.26, 5.692], [0.088, 8.867, 9.011], [5.784, 6.479, 8.674], [7.687, 3.846, 7.822], [4.573, 2.698, 7.934], [6.965, 7.623, 11.742], [4.887, 7.146, 9.83], [0.469, 8.68, 7.429], [9.09, 5.178, 6.184], [5.887, 8.11, 10.63], [5.279, 3.87, 8.849], [7.228, 9.006, 12.568], [10.352, 9.984, 6.653], [2.349, 3.015, 11.559], [9.758, 0.736, 12.369], [9.738, 0.863, 8.784], [3.263, 8.266, 14.444], [5.798, 6.813, 7.067], [8.869, 5.624, 10.321], [4.536, 1.378, 8.89], [9.944, 0.983, 7.183], [3.575, 8.362, 7.515], [6.165, 6.452, 12.617], [6.461, 5.6, 6.238], [3.558, 4.168, 16.863], [6.073, 9.755, 6.908], [5.926, 0.604, 13.723], [9.519, 5.755, 8.802], [6.605, 8.215, 6.756], [3.15, 3.108, 7.274], [6.627, 10.364, 8.324], [1.504, 2.949, 9.202], [10.481, 7.232, 6.912], [4.718, 1.256, 22.899], [2.992, 7.864, 20.943], [1.216, 7.977, 24.289], [1.213, 9.231, 22.706], [6.471, 8.213, 17.46], [6.465, 5.392, 23.188], [5.39, 2.508, 15.809], [1.218, 6.505, 22.901], [6.464, 4.018, 24.659], [8.212, 9.233, 22.706], [9.965, 5.394, 23.189], [4.718, 2.725, 24.29], [3.075, 2.598, 20.522], [1.211, 3.633, 20.407], [9.922, 1.345, 18.335], [9.978, 5.112, 21.024], [8.215, 6.508, 22.899], [6.602, 2.662, 20.457], [2.989, 5.092, 21.046], [1.219, 3.98, 22.709], [9.948, 7.794, 20.899], [6.437, 10.377, 21.04], [2.898, 6.489, 19.518], [1.127, 9.12, 20.595], [2.842, 1.028, 19.105], [2.967, 1.578, 24.716], [2.965, 4.019, 24.667], [8.258, 0.17, 19.251], [8.205, 3.978, 20.63], [9.961, 1.579, 24.716], [2.967, 6.829, 24.717], [6.446, 5.082, 21.113], [9.768, 2.711, 20.071], [6.447, 6.672, 18.839], [1.028, 0.171, 19.247], [6.465, 9.269, 24.664], [8.216, 1.261, 22.89], [4.716, 6.508, 22.897], [4.072, 7.946, 15.825], [9.963, 0.143, 23.189], [4.763, 3.901, 20.529], [6.464, 6.826, 24.716], [9.965, 6.829, 24.715], [4.722, 9.232, 22.704], [4.713, 3.98, 22.708], [2.965, 0.143, 23.189], [3.001, 10.392, 20.883], [1.45, 2.512, 18.604], [1.215, 1.256, 22.906], [4.736, 9.065, 20.61], [4.717, 7.977, 24.288], [9.955, 10.277, 21.163], [2.966, 9.27, 24.658], [8.216, 2.727, 24.285], [6.544, 1.192, 19.142], [4.742, 5.45, 19.205], [8.216, 3.985, 22.703], [6.47, 1.576, 24.713], [8.215, 7.977, 24.29], [9.964, 4.02, 24.66], [6.468, 0.14, 23.188], [8.257, 6.42, 16.543], [1.271, 5.182, 19.156], [10.055, 6.469, 19.422], [8.308, 9.163, 20.588], [5.346, 0.06, 16.275], [1.216, 2.729, 24.293], [9.8, 9.94, 17.381], [2.966, 5.391, 23.193], [9.96, 9.27, 24.661], [1.211, 7.69, 19.068], [9.788, 4.107, 17.496], [4.891, 10.435, 19.007], [4.365, 7.874, 18.802], [10.006, 4.209, 13.268], [8.366, 3.652, 15.053], [8.567, 8.562, 16.817], [0.016, 1.713, 16.476], [1.15, 5.87, 16.288], [8.113, 5.377, 19.111], [4.573, 9.124, 17.219], [2.906, 9.983, 17.491], [7.413, 1.368, 15.445], [8.214, 4.567, 16.702], [4.888, 2.584, 18.501], [6.476, 7.871, 20.424], [1.46, 3.687, 16.54], [2.668, 1.545, 15.836], [1.567, 3.721, 14.005], [7.763, 1.992, 17.613], [1.698, 7.954, 14.631], [4.172, 1.099, 14.88], [6.289, 4.52, 17.239], [7.833, 9.755, 15.645], [0.875, 10.376, 15.667], [8.611, 7.906, 18.788]]}, "structure_after_r2SCAN": {"cell_angstrom": [10.5, 10.5, 30.0], "elements": "O O O O O O O O O O Si O O Si O Si O Si Si Si O O Si O Si Si O O O O O O O O O Si Si Si Si O O O O Si Si Si Si O O O O O O Si O Si Si Si O Si Si O O O Si O O O O O O O O O Hf O O Hf O O O O Hf Hf O Hf Hf O O O O O O O Hf Hf Hf O O O Hf O O O O Hf O O O O O Hf Hf O O O O Hf O O O Hf Hf O O Hf Hf O O O Hf O Hf O O Hf Hf O Hf O Hf O O O O O Dy O Ta O O O Ta O Dy Ta O O Dy O O O O Ta O O Dy O", "tags": "111111010110011001101100110001111110100000001100101011010100010101000000212212122222111121121111122112211112221212222211212122112222211111212211111111111111111111111111", "positions_angstrom": [[3.709, 7.297, 12.952], [4.059, 4.617, 12.988], [9.806, 10.079, 11.152], [1.471, 0.567, 10.152], [9.976, 4.86, 11.217], [11.129, 5.919, 13.544], [4.453, 9.65, 7.045], [10.533, 2.091, 11.609], [8.537, 1.467, 6.596], [8.3, 6.948, 10.979], [4.562, 6.029, 12.384], [7.376, 3.233, 5.283], [0.946, 4.693, 7.285], [3.088, 3.298, 12.989], [6.088, 0.221, 10.96], [6.876, 3.673, 9.207], [5.668, 2.308, 6.808], [6.927, -0.019, 12.327], [1.395, 2.157, 10.596], [7.638, 4.477, 6.324], [7.524, 4.644, 10.281], [6.986, 2.115, 9.626], [7.037, 1.801, 6.069], [3.736, 7.984, 9.104], [5.267, 3.367, 16.854], [0.054, 10.311, 9.749], [4.227, 7.091, 6.697], [0.634, 2.072, 6.877], [2.06, 8.692, 7.179], [10.684, 0.404, 13.648], [3.484, 9.785, 14.172], [4.249, 5.985, 10.793], [8.282, 0.948, 12.647], [4.052, 2.026, 13.266], [10.005, 7.537, 15.114], [10.15, 5.696, 7.309], [0.846, 6.614, 14.939], [1.544, 3.213, 7.615], [5.978, 0.838, 9.456], [6.539, 0.26, 5.692], [0.088, 8.867, 9.011], [5.784, 6.479, 8.674], [7.687, 3.846, 7.822], [4.573, 2.698, 7.934], [6.983, 7.536, 11.701], [4.865, 7.104, 9.818], [0.469, 8.68, 7.429], [9.09, 5.178, 6.184], [5.854, 8.053, 10.654], [5.279, 3.87, 8.849], [7.356, 8.922, 12.478], [10.352, 9.984, 6.653], [2.471, 2.934, 11.509], [9.89, 0.697, 12.319], [9.738, 0.863, 8.784], [3.481, 8.151, 14.288], [5.798, 6.813, 7.067], [8.896, 5.56, 10.313], [4.536, 1.378, 8.89], [9.944, 0.983, 7.183], [3.575, 8.362, 7.515], [6.16, 6.405, 12.594], [6.461, 5.6, 6.238], [3.857, 4.119, 16.805], [6.073, 9.755, 6.908], [6.12, 0.456, 13.628], [9.519, 5.755, 8.802], [6.605, 8.215, 6.756], [3.15, 3.108, 7.274], [6.627, 10.364, 8.324], [1.504, 2.949, 9.202], [10.481, 7.232, 6.912], [5.29, 0.594, 22.47], [3.592, 7.239, 20.442], [1.788, 7.315, 23.86], [1.785, 8.569, 22.276], [7.023, 8.079, 16.998], [7.037, 4.731, 22.759], [5.604, 2.458, 15.511], [1.79, 5.844, 22.472], [7.036, 3.356, 24.229], [8.784, 8.571, 22.277], [10.538, 4.732, 22.759], [5.29, 2.064, 23.861], [3.663, 2.0, 20.272], [1.816, 3.086, 20.096], [10.675, 0.574, 18.343], [10.563, 4.509, 20.514], [8.787, 5.846, 22.469], [7.164, 2.031, 20.031], [3.508, 4.49, 20.603], [1.791, 3.318, 22.28], [10.471, 7.157, 20.34], [7.051, 9.736, 20.62], [3.521, 5.874, 18.996], [1.684, 8.368, 20.19], [3.469, 0.495, 18.895], [3.54, 0.916, 24.287], [3.537, 3.357, 24.238], [8.696, -0.346, 18.57], [8.756, 3.388, 20.216], [10.533, 0.917, 24.287], [3.54, 6.167, 24.287], [7.023, 4.381, 20.795], [10.307, 2.046, 19.784], [7.004, 6.26, 18.103], [1.746, -0.511, 18.955], [7.037, 8.607, 24.235], [8.788, 0.599, 22.461], [5.288, 5.846, 22.468], [4.659, 7.768, 15.353], [10.535, -0.519, 22.76], [5.347, 3.371, 20.163], [7.036, 6.165, 24.286], [10.538, 6.167, 24.285], [5.294, 8.57, 22.274], [5.285, 3.319, 22.278], [3.537, -0.519, 22.759], [3.62, 9.767, 20.568], [2.007, 1.916, 18.398], [1.787, 0.594, 22.476], [5.348, 8.459, 20.184], [5.289, 7.315, 23.859], [10.461, 9.683, 20.634], [3.538, 8.608, 24.228], [8.788, 2.065, 23.856], [7.045, 0.794, 18.554], [5.398, 5.035, 18.987], [8.788, 3.323, 22.274], [7.042, 0.914, 24.284], [8.787, 7.316, 23.86], [10.536, 3.359, 24.231], [7.04, -0.521, 22.759], [8.412, 5.878, 16.463], [1.908, 4.544, 18.696], [10.642, 5.79, 18.752], [8.82, 8.565, 20.105], [5.835, -0.002, 16.093], [1.788, 2.067, 23.864], [10.674, 9.247, 17.057], [3.539, 4.729, 22.764], [10.533, 8.608, 24.232], [1.785, 7.046, 18.61], [10.27, 4.027, 17.479], [5.409, 9.999, 18.681], [4.926, 7.401, 18.24], [10.431, 4.069, 13.103], [8.9, 3.327, 14.898], [9.061, 8.331, 16.501], [0.334, 1.363, 16.534], [1.117, 5.657, 16.212], [8.445, 4.836, 18.793], [5.127, 8.858, 16.843], [3.449, 9.671, 17.062], [7.719, 1.234, 15.127], [8.577, 4.0, 16.655], [5.31, 2.3, 18.167], [7.038, 7.283, 19.89], [1.782, 3.381, 16.464], [2.976, 1.443, 15.726], [1.873, 3.414, 14.046], [7.978, 2.158, 17.236], [1.987, 7.858, 14.864], [4.472, 0.969, 14.762], [6.523, 4.435, 16.876], [8.491, 9.857, 15.617], [1.365, 10.301, 15.386], [9.136, 7.392, 18.312]]}, "notes_on_the_results": {"known_limit": "Where our DFT code holds a lanthanide's 4f shell in the core, it uses pslibrary's PAW files with an added f projector. That projector was set by agreement with VASP, so a repeat in VASP isn't wholly independent. "}, "run_times": ["melt and quench of 2 cells with the learned potential PET-MAD, 64 runs (168 atoms): 2,017 to 6,355 s each on 4 vCPUs (AMD EPYC, Intel Xeon).", "r²SCAN relaxation in our DFT code, 128 runs (168 atoms): 111 to 1,017 s each on 16 vCPUs (AMD EPYC, Intel Xeon).", "HSE06 single point in our DFT code, 4 runs (168 atoms): 610 to 1,222 s each on 16 vCPUs (AMD EPYC, Intel Xeon)."]}